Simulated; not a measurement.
{"film": "amorphous InGaZnO₄", "defect": "one added H", "series": "Added H atoms in amorphous InGaZnO₄, from site to site", "method": "Plane-wave PAW DFT in our DFT code, at the one k-point (¼, ¼, ¼) and at the film's own fixed lattice. r²SCAN found the structures, with the middle of a smooth cutoff at 330 eV in the searches and then at 540 eV. HSE06, DD-PBE0 and HISS are single points at those structures, at 510 eV. DD-PBE0 has 1/ε∞ = 0.276 of exact exchange, by the film's calculated ε∞, and HISS is a double range-separated hybrid. An even number of electrons was relaxed without spin, and then tested for a lower magnetic state in r²SCAN, but in the hybrids only at saddles with a narrow gap. \"HSE06, relaxed\" is no single point, but has each structure converged again in HSE06. At each charge DFT relaxed starting structures about the site, and for a full shell that stayed there a learned potential proposed more. The lowest form at the site was taken, which needn't be the lowest in the cell. Where hops were searched, it then settled, step by step, into any lower minimum that it reaches with its electrons kept, either over less than 0.2 eV or, if that minimum is no hop away, by a way no higher than its lowest hop. Values are for the settled form unless they say otherwise. H was searched throughout one sphere, of radius 3.5 Å about an O, so its forms lie at different places. At +1 it's a hydroxyl. At −1 it was searched as H⁻ on metal, and separately as a hydroxyl beside two electrons that metals trap within 4.2 Å of the H, and a level takes the lower of those in each method unless it says otherwise. That second search mostly began by drawing two metals together as the O between them made way. It had no learned potential, hops or settling, so how fast its form arises is unknown, and charge 0 wasn't started from it. A hop moves an O or H by over 1.5 Å to another site, or changes what an H is bonded to. It keeps any trapped electrons at every minimum and saddle on its way, and in r²SCAN has a barrier back of at least 0.15 eV. Its barrier is r²SCAN's highest saddle over the start, with no zero-point energy or correction for images. Where it has several, those within 0.1 eV of that one were tested too, and some lower ones, as where its prefactor is large. Its rate adds the waiting time over any of them that lengthens the wait by a quarter or more in some method. An untested one may still be the slowest. A rate is along that one way, and counts no time in any minimum but the start. A hop's end may fall further. A single hop may be undone, so these aren't the activation energies of diffusion. Climbing-image nudged elastic bands (NEBs) ran towards the likeliest neighbouring minima. A saddle was sought at each hump, and any that converged was relaxed down both sides, until saddles, or NEBs with no hump, joined the two ends, or a few rounds had run. The lowest hops found are given, with each sort of end in turn. Rates are from harmonic transition-state theory with quantum modes and no thermal expansion, times Skodje and Truhlar's tunnelling factor for a parabolic barrier. A prefactor is one saddle's rate divided by exp(−barrier/kT), so it includes the zero-point energy, which the barrier leaves out. Every method's rate has r²SCAN's prefactor, in which any other mode within 15 cm⁻¹ of zero counts as 15. The modes are the whole cell's, at the lower cutoff. Structures and charges are r²SCAN's. In, Ga and Zn count as bonded to O within 2.65, 2.35 and 2.5 Å, and to H within 2.45, 2.2 and 2.25. A bond to O is broken or made if it passes that by 0.15 Å on both sides. Coordinates are in Å from the O, the vacant site, the H or the middle of two H.", "film's_making": "The film is modelled by 8 cubic, periodic and stoichiometric cells of 168 atoms, with no surface and no hydrogen of their own. A learned potential cooled each from a melt, at 10 K/ps from 1,900 to 700 K, at no pressure. r²SCAN relaxed the cells to zero pressure, though a cube keeps a shear stress of about 1 GPa, and aged them: it put a vacancy (neutral, and +2) or a proton at each O, or a hydride beside each metal atom, relaxed, undid that and relaxed again, and kept any form that was over 0.04 eV lower with no O–O or metal–metal bond. A wider search can still find lower ones. A sputtered or ALD film isn't made so, and its structure may differ.", "known_errors": "At 34 sites r²SCAN's search was repeated with twice the effort and another seed. Of their 50 lowest barriers, 37 stayed within 0.05 eV. The rest moved by a median of 24%, and three several-fold, mostly as the defect began in another form. At the full cutoff and with opposite finite differences, 12 hops' r²SCAN prefactors moved by 0.08 of a decade (root mean square; 20%), but the harmonic approximation itself wasn't tested. Converged again in cells eight times as large, in r²SCAN at the lower cutoff, 61 barriers moved by 0.10 eV (root mean square; 12% of their mean), and most where the defect rearranges the film widely. Nine more had saddles whose filled level lay over r²SCAN's conduction edge or within 0.3 eV of it, and at least four of those ionised. Even with their electrons kept at the defect, the nine fell by 25% on average (17% in HSE06 at those structures), and two by over 75%. At the same structures, 31 r²SCAN barriers differed in VASP by 0.05 eV (root mean square; 6%). Against the RPA at the same structures, 36 barriers of defects with H were on average 12% lower in r²SCAN, and 7 to 8% in HSE06 and DD-PBE0, while HISS's scattered by 12%. For 24 of bare vacancies, the root mean square difference was 5% in HSE06 and DD-PBE0, 10% in r²SCAN and 14% in HISS. ", "lab_check": "We found no measurement of single hops in a film, or of H⁻'s, so only H⁺'s long-range diffusion was tested. For H⁺ in crystalline In₂O₃, HSE06's diffusivity at 450 °C was 6 times the measured one, within our bar of 30 times, but its activation energy was 44% (0.21 eV) too high, which misses our bar of 25%. In amorphous InGaZnO₄, HSE06's diffusivity (a geometric mean of eight cells) was off from four measured ones by a factor of 12 (from the logarithms' root mean square), within the bar of 30, being about 12 times too low at 100 °C and 19 times too high at 400. Its activation energy was 54% (0.44 eV) over the slope through those four, which misses the bar of 25%, and the other methods' were 46 to 68% over. The search was widened after the first comparison, in which HSE06 had a factor of 14 and 61%. The four are from one study, by way of a later paper's figure, of films rich in H whose ratio we took to be 1:1:1, and don't lie on one line: deuterium's slope up to 200 °C is 0.89 eV, and H's from 300 °C is 1.29. In crystalline ZnO, where we set no bar as measured slopes disagree, HSE06's diffusivity at 300 °C was about 85 times two measured ones, which traps may lower. Models of films' anneals and transistors' drift that were built on like calculations have missed their tests against measurements.", "cell": {"atoms": "In24 Ga24 Zn24 O96", "side_Å": 12.93, "film's_density_g/cm³": 5.84}, "site": "cell 1, site 157, an O that was chosen at random, apart from its cell's others", "charges": [{"charge": "+1", "start": {"hydrogen_is": "a hydroxyl", "hydrogen": [{"nearest_O_Å": 0.978, "next_O_Å": 1.81, "between_those_O_Å": 2.72, "nearest_O's_metals": "Zn at 2.00 Å (4 O), Zn at 2.03 Å (4 O), Zn at 2.04 Å (4 O)", "Bader_charge_e": 0.61}]}, "search": "17 relaxations at neighbouring places, 44 NEBs and 56 saddles", "hops": [{"hop": "the proton moves to another O", "saddles_on_the_way": 4, "at_the_highest": "a rearrangement on the way", "H_moves_Å": [0.93], "film's_change": {"furthest_move": "Zn by 1.55 Å", "move_over_0.5_Å": "3 Zn and 1 O", "bonds_broken": "5 Zn–O", "bonds_made": "4 Zn–O"}, "saddle": {"its_unstable_mode_moves_most": "H", "hydrogen": [{"nearest_O_Å": 0.976, "next_O_Å": 1.9, "between_those_O_Å": 2.65, "nearest_O's_metals": "Zn at 1.99 Å (4 O), Zn at 2.08 Å (4 O), Zn at 2.12 Å (4 O)", "Bader_charge_e": 0.6}], "atoms_within_3.5_Å_of_the_moving_H_xyz": "H 0.00 0.00 0.00; O 0.84 -0.09 0.48; O -1.80 -0.16 0.57; Zn 0.15 -1.65 1.50; O -1.01 0.93 -2.08; Zn -0.08 2.35 -1.23; Ga -2.39 0.09 -1.15; Zn 1.43 1.48 1.72; O 0.37 -2.42 -1.26; Zn 2.79 -0.38 -0.29; Zn -1.85 1.59 1.47; O -0.79 2.87 0.42; O -0.07 1.82 2.92; O 3.14 0.40 1.46", "imaginary_wavenumber_cm⁻¹": 62}, "end": {"hydrogen_is": "a hydroxyl", "hydrogen": [{"nearest_O_Å": 1.036, "next_O_Å": 1.48, "between_those_O_Å": 2.5, "nearest_O's_metals": "Ga at 1.84 Å (4 O), Zn at 1.99 Å (5 O)", "Bader_charge_e": 0.63}]}, "end_over_the_start_eV": {"r²SCAN": 0.31, "HSE06": 0.28, "DD-PBE0": 0.29, "HISS": 0.32, "HSE06, relaxed": 0.27}, "barrier_eV": {"r²SCAN": 0.53, "HSE06": 0.56, "DD-PBE0": 0.58, "HISS": 0.68, "HSE06, relaxed": 0.57}, "barrier's_range_across_methods": {"eV": 0.15, "percent_of_their_mean": 26}, "zero-point_change_eV": -0.05, "other_saddles_that_slow_it": [{"over_r²SCAN's_highest_eV": {"r²SCAN": -0.05, "HSE06": -0.02, "DD-PBE0": -0.02, "HISS": -0.01}, "imaginary_wavenumber_cm⁻¹": 82, "zero-point_change_eV": -0.06, "prefactor_THz": {"100 °C": 82.0, "250 °C": 67.0, "400 °C": 61.0}}, {"over_r²SCAN's_highest_eV": {"r²SCAN": -0.1, "HSE06": -0.09, "DD-PBE0": -0.09, "HISS": -0.1}, "imaginary_wavenumber_cm⁻¹": 59, "zero-point_change_eV": -0.04, "prefactor_THz": {"100 °C": 17.0, "250 °C": 15.0, "400 °C": 15.0}}], "rates": {"100 °C": {"prefactor_THz": 87.0, "log10_of_the_rate_per_second": {"r²SCAN": 6.7, "HSE06": 6.1, "DD-PBE0": 5.8, "HISS": 4.4, "HSE06, relaxed": 6.0}, "range_in_decades": 2.2, "H's_rate_over_D's": 1.0}, "250 °C": {"prefactor_THz": 73.0, "log10_of_the_rate_per_second": {"r²SCAN": 8.5, "HSE06": 8.1, "DD-PBE0": 7.9, "HISS": 6.9, "HSE06, relaxed": 8.0}, "range_in_decades": 1.6, "H's_rate_over_D's": 1.0}, "400 °C": {"prefactor_THz": 69.0, "log10_of_the_rate_per_second": {"r²SCAN": 9.5, "HSE06": 9.2, "DD-PBE0": 9.0, "HISS": 8.3, "HSE06, relaxed": 9.2}, "range_in_decades": 1.3, "H's_rate_over_D's": 1.0}}, "notes": ["Its rates, and H's over D's (in r²SCAN), count the other saddles given too, while the barrier and the prefactor beside them are those of r²SCAN's highest alone. A height over it is from single points at both saddles, as the search left them, with spin tested only at a narrow gap. Relaxed HSE06 takes HSE06's."]}, {"hop": "the proton moves to another O", "saddles_on_the_way": 4, "at_the_highest": "a rearrangement on the way", "H_moves_Å": [3.38], "film's_change": {"furthest_move": "Zn by 1.86 Å", "move_over_0.5_Å": "1 Zn", "bonds_broken": "3 Zn–O", "bonds_made": "2 Zn–O"}, "saddle": {"its_unstable_mode_moves_most": "H", "hydrogen": [{"nearest_O_Å": 0.971, "next_O_Å": 2.41, "between_those_O_Å": 2.94, "nearest_O's_metals": "Zn at 2.01 Å (3 O), Zn at 2.13 Å (4 O), Zn at 2.14 Å (4 O)", "Bader_charge_e": 0.58}], "atoms_within_3.5_Å_of_the_moving_H_xyz": "H 0.00 0.00 0.00; O -0.03 -0.26 0.93; Zn -1.26 1.91 -0.15; Zn 1.99 -0.92 0.78; O 2.19 -0.15 -0.99; Zn -1.34 -1.76 1.16; O -2.22 0.56 -1.10; O 0.24 2.45 -1.08; Zn 0.37 0.96 2.65; O -0.74 -2.96 -0.23; O 2.04 -0.14 2.53; O -2.84 -0.66 1.50; O -1.93 2.41 1.50; Ga -1.92 0.35 -2.87", "imaginary_wavenumber_cm⁻¹": 94}, "end": {"hydrogen_is": "a hydroxyl", "hydrogen": [{"nearest_O_Å": 0.997, "next_O_Å": 1.82, "between_those_O_Å": 2.76, "nearest_O's_metals": "Ga at 1.95 Å (4 O), Zn at 2.00 Å (4 O), Zn at 2.16 Å (4 O)", "Bader_charge_e": 0.63}]}, "end_over_the_start_eV": {"r²SCAN": -0.02, "HSE06": -0.02, "DD-PBE0": -0.02, "HISS": -0.05, "HSE06, relaxed": -0.02}, "barrier_eV": {"r²SCAN": 0.73, "HSE06": 0.74, "DD-PBE0": 0.75, "HISS": 0.75, "HSE06, relaxed": 0.74}, "barrier's_range_across_methods": {"eV": 0.02, "percent_of_their_mean": 3}, "zero-point_change_eV": -0.03, "rates": {"100 °C": {"prefactor_THz": 54.0, "log10_of_the_rate_per_second": {"r²SCAN": 3.8, "HSE06": 3.7, "DD-PBE0": 3.6, "HISS": 3.6, "HSE06, relaxed": 3.8}, "range_in_decades": 0.3, "H's_rate_over_D's": 1.1}, "250 °C": {"prefactor_THz": 53.0, "log10_of_the_rate_per_second": {"r²SCAN": 6.6, "HSE06": 6.5, "DD-PBE0": 6.5, "HISS": 6.5, "HSE06, relaxed": 6.6}, "range_in_decades": 0.2, "H's_rate_over_D's": 1.0}, "400 °C": {"prefactor_THz": 53.0, "log10_of_the_rate_per_second": {"r²SCAN": 8.2, "HSE06": 8.1, "DD-PBE0": 8.1, "HISS": 8.1, "HSE06, relaxed": 8.2}, "range_in_decades": 0.1, "H's_rate_over_D's": 1.0}}}, {"hop": "the proton moves to another O", "saddles_on_the_way": 4, "H_moves_Å": [2.92], "film's_change": {"furthest_move": "Zn by 1.96 Å", "move_over_0.5_Å": "2 Zn", "bonds_broken": "4 Zn–O", "bonds_made": "3 Zn–O"}, "saddle": {"its_unstable_mode_moves_most": "H", "hydrogen": [{"nearest_O_Å": 1.129, "next_O_Å": 1.36, "between_those_O_Å": 2.48, "nearest_O's_metals": "Zn at 1.89 Å (4 O), Ga at 2.04 Å (5 O), In at 2.28 Å (6 O)", "Bader_charge_e": 0.62}], "atoms_within_3.5_Å_of_the_moving_H_xyz": "H 0.00 0.00 0.00; O 0.45 -0.76 0.70; O -0.52 0.84 -0.93; Zn -0.16 -2.42 0.03; O 1.71 1.71 -0.33; Zn -2.04 -0.22 -1.34; Zn 1.19 0.90 -2.04; Zn -0.14 2.63 -0.10; In 2.18 0.51 1.46; Ga -0.47 -0.82 2.52; O -2.12 -0.31 1.75; O 0.53 0.68 2.88; O -1.97 -2.29 -0.90; O 2.07 -0.77 -2.47", "imaginary_wavenumber_cm⁻¹": 329}, "end": {"hydrogen_is": "a hydroxyl", "hydrogen": [{"nearest_O_Å": 0.969, "next_O_Å": 2.32, "between_those_O_Å": 2.89, "nearest_O's_metals": "Zn at 1.91 Å (4 O), Ga at 2.12 Å (5 O), In at 2.35 Å (6 O)", "Bader_charge_e": 0.57}]}, "end_over_the_start_eV": {"r²SCAN": 0.2, "HSE06": 0.21, "DD-PBE0": 0.2, "HISS": 0.16, "HSE06, relaxed": 0.21}, "barrier_eV": {"r²SCAN": 0.84, "HSE06": 0.89, "DD-PBE0": 0.92, "HISS": 1.06, "HSE06, relaxed": 0.87}, "barrier's_range_across_methods": {"eV": 0.23, "percent_of_their_mean": 25}, "zero-point_change_eV": -0.13, "other_saddles_that_slow_it": [{"over_r²SCAN's_highest_eV": {"r²SCAN": -0.24, "HSE06": -0.28, "DD-PBE0": -0.3, "HISS": -0.37}, "imaginary_wavenumber_cm⁻¹": 45, "zero-point_change_eV": -0.02, "prefactor_THz": {"100 °C": 9.7, "250 °C": 9.4, "400 °C": 9.2}}], "rates": {"100 °C": {"prefactor_THz": 840.0, "log10_of_the_rate_per_second": {"r²SCAN": 3.6, "HSE06": 3.0, "DD-PBE0": 2.5, "HISS": 0.6, "HSE06, relaxed": 3.2}, "range_in_decades": 3.0, "H's_rate_over_D's": 2.5}, "250 °C": {"prefactor_THz": 310.0, "log10_of_the_rate_per_second": {"r²SCAN": 6.4, "HSE06": 5.9, "DD-PBE0": 5.6, "HISS": 4.3, "HSE06, relaxed": 6.1}, "range_in_decades": 2.1, "H's_rate_over_D's": 1.8}, "400 °C": {"prefactor_THz": 190.0, "log10_of_the_rate_per_second": {"r²SCAN": 7.9, "HSE06": 7.6, "DD-PBE0": 7.3, "HISS": 6.3, "HSE06, relaxed": 7.7}, "range_in_decades": 1.6, "H's_rate_over_D's": 1.5}}, "notes": ["Its rates, and H's over D's (in r²SCAN), count the other saddle given too, while the barrier and the prefactor beside them are those of r²SCAN's highest alone. A height over it is from single points at both saddles, as the search left them, with spin tested only at a narrow gap. Relaxed HSE06 takes HSE06's."]}]}, {"charge": "−1", "start": {"hydrogen_is": "H on metal", "hydrogen": [{"nearest_O_Å": 2.485, "its_metals": "Zn at 1.58 Å (3 O), Zn at 1.74 Å (4 O)", "Bader_charge_e": -0.41}]}, "search": "22 relaxations at neighbouring places, 14 NEBs and 22 saddles", "ionising": "It can give electrons to the conduction band, as it becomes a hydroxyl. In r²SCAN the lowest such way found has its top 0.86 eV over the start. That is only an upper bound, and has no rate, since the band lies well over its true edge at this k-point. That way is lower than any hop that was found at this charge, so in r²SCAN it would probably ionise first.", "hops": [{"hop": "H moves among the metals", "found_by": "the search from cell 1, site 81, which reached this same start", "saddles_on_the_way": 4, "at_the_highest": "a rearrangement on the way", "H_moves_Å": [2.4], "film's_change": {"furthest_move": "O by 1.63 Å", "move_over_0.5_Å": "2 O, 1 Ga and 1 In", "bonds_broken": "2 In–O", "bonds_made": "2 In–O, 1 Ga–O and 1 Zn–O"}, "saddle": {"its_unstable_mode_moves_most": "H", "hydrogen": [{"nearest_O_Å": 2.231, "its_metals": "In at 1.80 Å (3 O), Zn at 1.83 Å (4 O)", "Bader_charge_e": -0.41}], "atoms_within_3.5_Å_of_the_moving_H_xyz": "H 0.00 0.00 0.00; In -0.84 -1.56 -0.32; Zn 1.59 -0.30 -0.85; O -0.33 1.84 1.22; Ga -1.81 0.75 1.34; O 0.30 0.03 -2.37; Ga 1.39 1.20 1.64; O -1.49 -1.02 1.72; O 1.12 -2.28 -0.26; O 2.41 1.12 0.04; O -2.69 0.67 -0.28; O 1.93 -0.48 2.31; Zn -0.02 2.14 -2.57", "imaginary_wavenumber_cm⁻¹": 70}, "end": {"hydrogen_is": "H on metal", "hydrogen": [{"nearest_O_Å": 2.368, "its_metals": "Zn at 1.78 Å (4 O), In at 1.82 Å (4 O)", "Bader_charge_e": -0.4}]}, "end_over_the_start_eV": {"r²SCAN": 1.03, "HSE06": 0.97, "DD-PBE0": 0.97, "HISS": 1.02, "HSE06, relaxed": 0.98}, "barrier_eV": {"r²SCAN": 1.23, "HSE06": 1.17, "DD-PBE0": 1.19, "HISS": 1.31, "HSE06, relaxed": 1.18}, "barrier's_range_across_methods": {"eV": 0.13, "percent_of_their_mean": 11}, "zero-point_change_eV": -0.02, "rates": {"100 °C": {"prefactor_THz": 20.0, "log10_of_the_rate_per_second": {"r²SCAN": -3.3, "HSE06": -2.6, "DD-PBE0": -2.7, "HISS": -4.3, "HSE06, relaxed": -2.6}, "range_in_decades": 1.8, "H's_rate_over_D's": 1.0}, "250 °C": {"prefactor_THz": 19.0, "log10_of_the_rate_per_second": {"r²SCAN": 1.4, "HSE06": 2.0, "DD-PBE0": 1.9, "HISS": 0.7, "HSE06, relaxed": 2.0}, "range_in_decades": 1.3, "H's_rate_over_D's": 1.0}, "400 °C": {"prefactor_THz": 19.0, "log10_of_the_rate_per_second": {"r²SCAN": 4.1, "HSE06": 4.5, "DD-PBE0": 4.4, "HISS": 3.5, "HSE06, relaxed": 4.5}, "range_in_decades": 1.0, "H's_rate_over_D's": 1.0}}}, {"hop": "H moves among the metals", "saddles_on_the_way": 2, "H_moves_Å": [3.98], "film's_change": {"furthest_move": "Zn by 0.74 Å", "move_over_0.5_Å": "1 Zn"}, "saddle": {"its_unstable_mode_moves_most": "H", "hydrogen": [{"nearest_O_Å": 2.146, "its_metals": "Zn at 1.72 Å (4 O), Zn at 2.11 Å (3 O), In at 2.23 Å (5 O)", "Bader_charge_e": -0.45}], "atoms_within_3.5_Å_of_the_moving_H_xyz": "H 0.00 0.00 0.00; Zn 1.15 0.74 1.05; Zn -1.69 0.15 1.26; O -1.51 -1.50 0.28; In 0.61 -2.13 0.20; Zn -1.18 -1.00 -1.77; O -0.67 1.71 1.55; O 1.79 1.53 -0.61; O 0.74 -1.46 -1.84; O 2.24 -1.00 0.79; Zn 1.85 0.12 -1.84; O -1.44 0.49 -3.01; Zn -1.47 3.09 0.45", "imaginary_wavenumber_cm⁻¹": 124}, "end": {"hydrogen_is": "H on metal", "hydrogen": [{"nearest_O_Å": 2.417, "its_metals": "Zn at 1.67 Å (4 O), Zn at 1.89 Å (3 O)", "Bader_charge_e": -0.47}]}, "end_over_the_start_eV": {"r²SCAN": 0.39, "HSE06": 0.28, "DD-PBE0": 0.27, "HISS": 0.21, "HSE06, relaxed": 0.3}, "barrier_eV": {"r²SCAN": 1.32, "HSE06": 1.29, "DD-PBE0": 1.3, "HISS": 1.38, "HSE06, relaxed": 1.31}, "barrier's_range_across_methods": {"eV": 0.08, "percent_of_their_mean": 6}, "zero-point_change_eV": -0.01, "rates": {"100 °C": {"prefactor_THz": 3.7, "log10_of_the_rate_per_second": {"HSE06": -4.9, "DD-PBE0": -5.0, "HISS": -6.0, "HSE06, relaxed": -5.1}, "range_in_decades": 1.1, "H's_rate_over_D's": 1.3}, "250 °C": {"prefactor_THz": 3.2, "log10_of_the_rate_per_second": {"HSE06": 0.0, "DD-PBE0": 0.0, "HISS": -0.7, "HSE06, relaxed": -0.1}, "range_in_decades": 0.8, "H's_rate_over_D's": 1.2}, "400 °C": {"prefactor_THz": 3.0, "log10_of_the_rate_per_second": {"HSE06": 2.8, "DD-PBE0": 2.7, "HISS": 2.2, "HSE06, relaxed": 2.7}, "range_in_decades": 0.6, "H's_rate_over_D's": 1.1}}, "notes": ["At the saddle, in r²SCAN, the highest filled level lies over the conduction edge or within 0.3 eV of it, so in a larger cell the band may take its electrons."]}, {"hop": "H moves among the metals", "saddles_on_the_way": 3, "H_moves_Å": [5.23], "film's_change": {"furthest_move": "O by 1.36 Å", "move_over_0.5_Å": "3 O and 2 Zn", "bonds_broken": "3 Zn–O", "bonds_made": "1 In–O and 1 Zn–O"}, "saddle": {"its_unstable_mode_moves_most": "H", "hydrogen": [{"nearest_O_Å": 2.192, "its_metals": "Zn at 1.60 Å (3 O), Ga at 1.81 Å (4 O), Zn at 2.19 Å (4 O)", "Bader_charge_e": -0.43}], "atoms_within_3.5_Å_of_the_moving_H_xyz": "H 0.00 0.00 0.00; Zn -1.38 -0.10 -0.79; Ga 0.08 -1.59 0.87; Zn 1.42 1.32 1.02; O -0.21 2.16 0.31; O 1.66 -0.64 1.36; O -0.89 -2.06 -0.65; O -0.93 -0.93 2.35; O 0.25 0.90 -2.55; Zn 0.14 2.59 -1.53; O -3.10 -0.23 0.40; O -2.47 0.17 -2.32; Ga -2.63 -0.12 2.16", "imaginary_wavenumber_cm⁻¹": 114}, "end": {"hydrogen_is": "H on metal", "hydrogen": [{"nearest_O_Å": 2.398, "its_metals": "Zn at 1.60 Å (3 O), In at 1.97 Å (5 O)", "Bader_charge_e": -0.44}]}, "end_over_the_start_eV": {"r²SCAN": 0.92, "HSE06": 0.85, "DD-PBE0": 0.84, "HISS": 0.74, "HSE06, relaxed": 0.86}, "barrier_eV": {"r²SCAN": 1.53, "HSE06": 1.46, "DD-PBE0": 1.45, "HISS": 1.41, "HSE06, relaxed": 1.46}, "barrier's_range_across_methods": {"eV": 0.11, "percent_of_their_mean": 8}, "zero-point_change_eV": 0.06, "rates": {"100 °C": {"prefactor_THz": 1.1, "log10_of_the_rate_per_second": {"r²SCAN": -8.6, "HSE06": -7.6, "DD-PBE0": -7.6, "HISS": -7.1, "HSE06, relaxed": -7.7}, "range_in_decades": 1.5, "H's_rate_over_D's": 0.9}, "250 °C": {"prefactor_THz": 1.5, "log10_of_the_rate_per_second": {"r²SCAN": -2.6, "HSE06": -1.9, "DD-PBE0": -1.8, "HISS": -1.5, "HSE06, relaxed": -1.9}, "range_in_decades": 1.1, "H's_rate_over_D's": 1.0}, "400 °C": {"prefactor_THz": 1.7, "log10_of_the_rate_per_second": {"r²SCAN": 0.8, "HSE06": 1.3, "DD-PBE0": 1.4, "HISS": 1.6, "HSE06, relaxed": 1.3}, "range_in_decades": 0.9, "H's_rate_over_D's": 1.0}}}]}], "note_on_the_runs": "A run of rough relaxations has up to four, with the time of all and the steps of the longest.", "run_times": ["rough r²SCAN relaxations of a search, in our DFT code, 29 runs (169 atoms): 54 to 522 s each on 8 vCPUs (AMD EPYC).", "rough r²SCAN bands, with their saddles and descents, in our DFT code, 76 runs (169 atoms): 143 to 1,897 s each on 8 vCPUs (AMD EPYC, Intel Xeon).", "r²SCAN saddle search and single point, in our DFT code, 9 runs (169 atoms): 201 to 640 s each on 8 vCPUs (AMD EPYC, Intel Xeon).", "single points in HSE06, DD-PBE0, HISS, with the search for lower states, in our DFT code, 12 runs (169 atoms): 38 to 107 s each on one H200.", "HSE06 saddle search and single point, in our DFT code, 6 runs (169 atoms): 29 to 32 s each on one H200.", "r²SCAN relaxation and single point, in our DFT code, 7 runs (169 atoms): 195 to 276 s each on 8 vCPUs (AMD EPYC, Intel Xeon).", "HSE06 relaxation and single point, in our DFT code, 6 runs (169 atoms): 20 to 26 s each on one H200.", "the whole cell's rough r²SCAN force constants, by finite differences, in our DFT code, 9 runs (169 atoms): 175 to 199 s each on one H200.", "the whole cell's rough r²SCAN force constants, by finite differences, in our DFT code, 8 runs (169 atoms): 179 to 222 s each on one H100.", "single points in r²SCAN, HSE06, DD-PBE0, HISS, with the search for lower states, in our DFT code, 10 runs (169 atoms): 41 to 62 s each on one H100.", "single points in HSE06, DD-PBE0, HISS, with the search for lower states, in our DFT code, 2 runs (169 atoms): 45 to 51 s each on one H100.", "HSE06 saddle search and single point, in our DFT code (169 atoms): 30 s on one H100.", "HSE06 relaxation and single point, in our DFT code (169 atoms): 25 s on one H100."]}